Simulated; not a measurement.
{"formula": "Al2GeS", "space_group": "I-42d", "property": "phonon spectrum", "method": {"name": "harmonic phonons by finite displacements in r²SCAN", "program": "The DFT code for the forces and phonopy 4.13 for the interpolation, with our own scripts for the force constants and sums", "known_error": "In our tests of r²SCAN on insulators without moments, the highest optical frequency at Γ, without any longitudinal shift, was typically 1.3% from the measured one (91 crystals) and the entropy at 298 K 1.2% (62), with nine in ten within about 6 and 4%, but one soft polar mode was 30% too low."}, "notes": ["The force constants are from frozen waves at 4 distinct wavevectors, on a superlattice that is at least 11 Å across.", "The LO–TO splitting is from Born charges and ε∞ found by perturbation theory with r²SCAN.", "The optical frequencies at Γ are without the shift of the longitudinal modes.", "The sums over the modes are given whether or not the crystal survives to each temperature, and leave out anharmonicity and thermal expansion.", "An instability between the calculated wavevectors could be missed, as could a weak one to a uniform strain.", "The Debye temperature is that of a Debye spectrum with the same mean frequency, and can lie far from the usual one, which rests on the sound waves.", "The dispersion's lines are in the reciprocal axes of the conventional cell, and run from Γ up to the wave that doubles the primitive cell. A point with * is interpolated, which is least sure for the lowest branches, and can make a real mode imaginary. At ζ = 0 the longitudinal modes have their shift for that direction.", "Wavevectors q are in the reciprocal axes of the conventional cell.", "The remaining notes are on the crystal's structure and ground state.", "The gap in r²SCAN is typically 20 to 30% too narrow, by our tests."], "values": {"has_imaginary_modes": false, "highest_frequency_cm-1": 428, "optical_frequencies_at_gamma_cm-1": [104, 104, 142, 142, 146, 156, 240, 240, 257, 290, 302, 302, 318, 323, 324, 340, 340, 386, 386, 394, 400], "highest_longitudinal_frequency_at_gamma_cm-1": 428, "frequencies_at_zone_boundary_cm-1": {"q = (1/2, 1/2, 0)": [77, 77, 80, 80, 101, 101, 146, 146, 212, 212, 254, 254, 294, 294, 309, 309, 334, 334, 351, 351, 387, 387, 393, 393], "q = (1/2, 0, 1/2)": [78, 96, 102, 117, 118, 126, 147, 162, 178, 198, 237, 238, 288, 297, 299, 299, 330, 344, 347, 354, 386, 386, 391, 408], "q = (0, 0, 1)": [86, 86, 89, 89, 106, 106, 123, 123, 180, 180, 256, 256, 295, 295, 310, 310, 335, 335, 367, 367, 379, 379, 415, 415]}, "dispersion_cm-1": {"(ζ, 0, 0)": {"ζ = 0": [0, 0, 0, 104, 104, 142, 142, 146, 156, 240, 243, 257, 290, 302, 305, 318, 323, 324, 340, 359, 386, 394, 400, 417], "ζ = 1/4*": [51, 63, 79, 106, 113, 130, 141, 148, 155, 234, 236, 250, 287, 298, 299, 317, 329, 339, 342, 355, 378, 391, 397, 414], "ζ = 1/2*": [87, 91, 96, 111, 122, 129, 144, 164, 176, 212, 217, 241, 285, 294, 305, 308, 332, 335, 353, 354, 380, 389, 390, 408], "ζ = 3/4*": [88, 95, 96, 104, 111, 113, 129, 146, 184, 188, 238, 248, 290, 296, 309, 310, 331, 345, 352, 363, 382, 383, 402, 409], "ζ = 1": [86, 86, 89, 89, 106, 106, 123, 123, 180, 180, 256, 256, 295, 295, 310, 310, 335, 335, 367, 367, 379, 379, 415, 415]}, "(ζ, ζ, 0)": {"ζ = 0": [0, 0, 0, 104, 104, 142, 142, 146, 156, 240, 243, 257, 290, 302, 305, 318, 323, 324, 340, 359, 386, 394, 400, 417], "ζ = 1/8*": [25, 41, 67, 105, 111, 135, 136, 150, 154, 238, 240, 254, 289, 298, 302, 319, 327, 331, 342, 357, 381, 391, 399, 415], "ζ = 1/4*": [48, 78, 102, 104, 114, 129, 133, 145, 155, 235, 239, 249, 288, 295, 302, 318, 333, 337, 345, 353, 376, 391, 395, 407], "ζ = 3/8*": [67, 84, 93, 96, 102, 110, 132, 156, 180, 230, 248, 251, 289, 299, 300, 318, 330, 340, 343, 356, 380, 392, 392, 397], "ζ = 1/2": [77, 77, 80, 80, 101, 101, 146, 146, 212, 212, 254, 254, 294, 294, 309, 309, 334, 334, 351, 351, 387, 387, 393, 393]}, "(0, 0, ζ)": {"ζ = 0": [0, 0, 0, 104, 104, 142, 142, 146, 156, 240, 240, 257, 302, 302, 317, 318, 323, 324, 340, 340, 386, 386, 394, 428], "ζ = 1/4*": [27, 27, 44, 104, 104, 139, 139, 141, 148, 243, 243, 252, 301, 301, 313, 315, 330, 336, 339, 339, 385, 385, 395, 428], "ζ = 1/2*": [52, 52, 83, 102, 102, 130, 132, 132, 136, 237, 249, 249, 299, 299, 311, 311, 338, 338, 347, 351, 383, 383, 400, 425], "ζ = 3/4*": [73, 73, 97, 97, 102, 116, 126, 126, 147, 212, 254, 254, 296, 296, 310, 310, 336, 336, 361, 363, 380, 380, 407, 421], "ζ = 1": [86, 86, 89, 89, 106, 106, 123, 123, 180, 180, 256, 256, 295, 295, 310, 310, 335, 335, 367, 367, 379, 379, 415, 415]}}, "density_of_states": {"bin_width_cm-1": 25, "percent_of_modes": [0, 1, 3, 10, 10, 8, 4, 2, 3, 9, 1, 8, 8, 12, 5, 13, 4, 0]}, "mean_frequency_cm-1": 246, "mean_frequency_by_element_cm-1": {"Al": 280, "Ge": 178, "S": 244}, "debye_temperature_of_the_mean_frequency_K": 471, "widest_gap_cm-1": 28, "branch_groups": [{"branches": 12, "range_cm-1": [0, 257], "kinetic_energy_percent": {"Ge": 39, "Al": 33, "S": 28}}, {"branches": 8, "range_cm-1": [285, 367], "kinetic_energy_percent": {"Al": 61, "S": 31}}, {"branches": 4, "range_cm-1": [376, 428], "kinetic_energy_percent": {"Al": 79, "Ge": 17}}], "zero_point_energy_meV_per_atom": 45.7, "vibrational_free_energy_meV_per_atom": {"50 K": 45, "100 K": 43, "200 K": 30, "298 K": 8, "600 K": -101, "1000 K": -303}, "vibrational_entropy_J_per_K_mol_atoms": {"50 K": 2.0, "100 K": 7.2, "200 K": 17.6, "298 K": 25.8, "600 K": 42.0, "1000 K": 54.5}, "isochoric_heat_capacity_J_per_K_mol_atoms": {"50 K": 4.5, "100 K": 11.0, "200 K": 18.9, "298 K": 21.8, "600 K": 24.1, "1000 K": 24.6}, "isochoric_specific_heat_at_298_K_J_per_g_K": 0.55, "mean_on_site_force_constant_N_per_m": {"Al": 144, "Ge": 189, "S": 124}, "rms_displacement_along_one_axis_at_298_K_Å": {"Al": 0.099, "Ge": 0.094, "S": 0.089}, "rms_displacement_along_one_axis_at_0_K_Å": {"Al": 0.054, "Ge": 0.043, "S": 0.051}, "rms_displacement_by_axis_at_298_K_Å": {"Al": {"c": 0.098, "perpendicular to c": 0.099}, "Ge": {"c": 0.093, "perpendicular to c": 0.094}, "S": {"c": 0.089, "perpendicular to c": 0.088}}}, "structure": {"cell": {"a": 5.563, "c": 11.317}, "sites": [["Al", "8d", 0.2485, 0.25, 0.125], ["Ge", "4a", 0, 0, 0], ["S", "4b", 0, 0, 0.5]], "relaxed_in": "r²SCAN", "starting_structure": "a calculated one from the Alexandria database"}, "ground_state": {"method": "r²SCAN", "program": "dft", "energy_above_hull_meV_per_atom": 41, "magnetic_order": "none"}, "notes_on_the_results": {"notes": ["The zone's boundary is listed only where a wave doubles the cell. The softest mode there has 68% of its kinetic energy on Ge and 26% on Al. Ge moves furthest."]}, "run_times": {"this_property": ["r²SCAN single point, 27 runs: from 6 s (8 atoms, 128 k-points) to 62 s (16 atoms, 64 k-points) on 4 vCPUs, summing to 11 min.", "r²SCAN single point, 4 runs (16 atoms, 64 k-points): 6 to 13 s each on 16 vCPUs, summing to 39 s.", "r²SCAN DFPT permittivity and Born charges with their ground state (8 atoms, 5×5×5 k-mesh, further k-points of its own for the field's response): 28 s on 4 vCPUs (Intel Xeon 6975P-C).", "phonopy, phonon spectrum and thermal properties from given force constants (8 atoms): 3 s on 4 vCPUs (Intel Xeon).", "phonopy, phonon density of states from given force constants (8 atoms): 2 s on 4 vCPUs (Intel Xeon).", "phonopy, phonon dispersion from given force constants (8 atoms): 2 s on 4 vCPUs (Intel Xeon).", "Together these used 59 vCPU-minutes."]}}